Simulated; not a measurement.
{"step": "cyclo[C(CH2CH3)(SiCl2)CHCHCHCH]* → cyclo[C(CH2CH3)(SiCl)CHCHCHCH]* + Cl*", "face": "CoSi₂(111)", "about": "Part of a network of reactions for the thermal atomic layer deposition of CoSi2 on itself. The slab was cut from the crystal at rev-vdW-DF2's lattice (a = 5.349 Å), and is 10.7 Å thick, with its lowest 50% of atoms held and Si outermost. In rev-vdW-DF2 it had the lowest surface energy of 18 endings of 9 low-index faces that aren't polar, each in its smallest cell, at chemical potentials midway between those of the film's equilibria with its two neighbouring solids. In rev-vdW-DF2's tests of this slab with Cl, CO and an adatom, a finer k-mesh than the energies' moved an energy of adsorption by up to 0.02 eV (1.6%), a wider cell (where the site was the same) by 0.01 eV (1.2%), and more held layers by 0.09 eV (7.5%), where the percentages are of those energies' mean size.", "method": "Plane-wave PAW DFT in our DFT code. rev-vdW-DF2 made the structures and vibrations, from starts that learned potentials proposed, and r²SCAN+rVV10, optB88-vdW and RPBE are single points on those structures. optB88-vdW is close kin to rev-vdW-DF2, so their agreement shows little, and RPBE has no dispersion, so it binds large fragments too weakly. A star marks what is adsorbed. Each fragment is alone in its cell on a clean face, where a film that grows is crowded and rough. Energies are electronic, with no zero-point energy unless they say so. The slab is Co48Si96, with its lowest 72 atoms held, in a cell of 1.49 nm² by 30 Å, with a dipole correction. Its k-mesh is 2×2 shifted for structures and 3×3 shifted for energies, which are extrapolated from a Gaussian smearing of 0.2 eV. Each energy had a search for lower electronic states. rev-vdW-DF2's also tested for a magnet, and the other methods have spin only where it found one. Wavenumbers are with the slab held still, so by the reduced mass the stretch of a bond to one of its atoms is too low, by up to about half where that atom is much the lighter. Reactants and products are each at their lowest found, and apart, from runs that aren't among those timed here. Atoms count as bonded within 1.22 times the sum of their covalent radii plus 0.1 Å, and hollows of different stacking aren't told apart.", "search": "The learned potential PET-MAD began 18 scans and 40 guesses with the bonds half made, and refined the lowest, which it also tried at 24 other places. Another learned potential climbed from 32 copies of the lowest tops. DFT tried 4 of the lowest paths, and a lower one may exist. Moves between sites and conformers are taken to be faster than the step. One calculator jumped between all these structures, which is the likely cause of any warning on its trajectory's energy.", "known_errors": ["Against 15 barriers of small molecules on Ru, Rh, Ir and NiAl, derived from measurements (three are those of functionals that match molecular beams, one of them RPBE), the mean absolute error was 0.41 eV (46% of the mean size) in rev-vdW-DF2, 0.50 (55%) in r²SCAN+rVV10, 0.35 (39%) in optB88-vdW and 0.16 (18%) in RPBE. On average rev-vdW-DF2 put the 7 from the gas 0.56 eV (77%) too low, the 5 splittings on the surface 0.29 eV (31%) too low and the 3 recombinations 0.28 eV (22%) too high. In rev-vdW-DF2, 29 differences between them of over 0.2 eV (0.87 on average) were 58% off, and 86% had the right sign. So rev-vdW-DF2 missed our pass mark (0.2 eV and 25%, with differences under 50% off and 85% right in sign). RPBE met it. Trends between faces are barely tested. No measured case had a halogen, a precursor or a large ligand, or was on Mo or a silicide.", "A random 162 steps were searched again on PET-MAD alone, about three times as hard and from another seed. In rev-vdW-DF2 its top was over 0.1 eV lower (about 14% of a typical barrier) in 24, and that much higher in 11. Only 10 of the lower ones were converged saddles that lead to the products, and those were at most 0.5 eV lower.", "As a test of the program alone, VASP made r²SCAN+rVV10 single points on the same structures for 1099 steps of smaller fragments without spin. Its barriers differed from our DFT code's by a mean 0.004 eV (0.6% of their mean size), and by at most 0.03."], "outcome": "The top is a saddle that was converged on DFT's forces, with a negative curvature along its mode. DFT relaxations from its two sides gave the structures before and after it. Those could stop at 0.05 eV/Å, so either may be a shelf and no true minimum.", "top_above_the_reactants_eV": {"rev-vdW-DF2": 0.3, "r²SCAN+rVV10": 0.44, "optB88-vdW": 0.13, "RPBE": 0.05, "range": "0.39 eV, 170% of their mean size (0.31 eV without RPBE)"}, "reaction_energy_eV": {"rev-vdW-DF2": 0.04, "r²SCAN+rVV10": 0.07, "optB88-vdW": -0.09, "RPBE": -0.13, "range": "0.20 eV, of values near zero (0.16 eV without RPBE)", "signs": "differ"}, "rates": {"about": "By transition-state theory, at kT/h over the highest in free energy of the top and the two sides, with no tunnelling, diffusion or count of equivalent paths. Where two fragments meet, a constant is per site, and is to be multiplied by both coverages. The adsorbate's atoms vibrate harmonically on a rigid slab, with imaginary modes and those under 50 cm⁻¹ raised to that, which understates the entropy of what is loosely bound.", "°C": [200, 300, 400], "forward": {"rev-vdW-DF2_zero_point_change_to_the_top_eV": 0.0, "rev-vdW-DF2_prefactor_over_the_top_at_300_°C_per_s": "2.3e+13", "log10_rate_constant_per_s": {"rev-vdW-DF2": [10.1, 10.7, 11.2], "r²SCAN+rVV10": [8.5, 9.4, 10.1], "optB88-vdW": [11.9, 12.2, 12.4], "RPBE": [12.7, 12.9, 13.0], "range": [4.2, 3.5, 2.9], "range_without_RPBE": [3.4, 2.8, 2.3]}}, "backward": {"rev-vdW-DF2_zero_point_change_to_the_top_eV": 0.0, "rev-vdW-DF2_prefactor_over_the_top_at_300_°C_per_s": "6.0e+12", "log10_rate_constant_per_s": {"rev-vdW-DF2": [10.1, 10.6, 10.9], "r²SCAN+rVV10": [8.8, 9.5, 10.0], "optB88-vdW": [10.4, 10.9, 11.2], "RPBE": [10.8, 11.2, 11.4], "range": [2.0, 1.7, 1.4], "range_without_RPBE": [1.6, 1.4, 1.2]}}}, "in_rev-vdW-DF2": {"apart": {"cyclo[C(CH2CH3)(SiCl2)CHCHCHCH]*": "Si to 1 Co and 3 Si; C to 1 Si (×2); C to 1 Co and 1 Si (×2)", "cyclo[C(CH2CH3)(SiCl)CHCHCHCH]*": "Si to 1 Co and 1 Si; C to 1 Si (×2)", "Cl*": "Cl to 1 Co and 1 Si"}, "along_the_path": {"before": {"eV_against_the_top_on_the_structures_mesh": -0.16, "parting_Si9–Cl11_Å": 2.18, "bonded": "Si to 1 Co and 2 Si; C to 1 Si (×2)"}, "top": {"eV_against_the_top_on_the_structures_mesh": 0.0, "parting_Si9–Cl11_Å": 2.82, "bonded": "Si to 1 Co and 2 Si; Cl to 1 Si; C to 1 Si (×2)"}, "after": {"eV_against_the_top_on_the_structures_mesh": -0.23, "parting_Si9–Cl11_Å": 3.57, "bonded": "Si to 1 Co and 1 Si; Cl to 1 Co and 1 Si; C to 1 Si (×2)"}}, "at_the_top": {"bonds_to_the_slab_Å": {"Si9–Co(s)": [2.19], "Si9–Si(s)": [2.59, 2.87], "Cl11–Si(s)": [2.21], "C16–Si(s)": [2.01], "C18–Si(s)": [1.97]}, "own_bonds_Å": {"C1–C5": 1.53, "C5–C8": 1.54, "C8–Si9": 1.93, "Si9–Cl10": 2.1, "C8–C12": 1.5, "C12–C14": 1.34, "C14–C16": 1.49, "C8–C18": 1.56, "C16–C18": 1.59}, "bader_charge_e": -1.41, "bader_charges_e": {"C1": 0.03, "C5": 0.05, "C8": -0.59, "Si9": 1.58, "Cl10": -0.73, "Cl11": -0.68, "C12": -0.06, "C14": -0.03, "C16": -0.52, "C18": -0.57}, "work_function_eV": {"clean": 5.15, "with_it": 4.72}, "d_band_centre_of_the_bonded_atoms_when_clean_eV": -1.25, "largest_move_of_a_slab_atom_Å": 0.24, "wavenumbers_cm-1": "77i 50 59 77 100 103 124 141 147 177 196 217 233 248 266 350 370 398 476 499 563 619 708 746 757 772 829 859 915 922 955 984 1034 1043 1069 1071 1106 1129 1171 1211 1282 1304 1317 1364 1425 1445 1449 1568 2890 2926 2931 2948 2959 3008 3017 3080 3103", "structure_Å": "C1 0.00 0.00 4.75; H2 -0.62 0.58 5.45; H3 0.68 0.70 4.25; H4 0.62 -0.69 5.35; C5 -0.89 -0.76 3.76; H6 -1.58 -1.41 4.32; H7 -1.52 -0.05 3.20; C8 -0.09 -1.61 2.75; Si9 -1.27 -2.70 1.67; Cl10 -1.92 -4.28 2.89; Cl11 -3.86 -1.72 2.18; C12 0.88 -2.58 3.37; H13 0.59 -3.26 4.17; C14 2.11 -2.50 2.83; H15 2.96 -3.12 3.13; C16 2.21 -1.48 1.75; H17 3.01 -0.75 1.96; C18 0.79 -0.78 1.77; H19 0.93 0.24 2.18; Co(s) -1.39 -2.39 -0.49; Si(s) -3.62 -2.35 0.08; Si(s) -0.17 -4.33 -0.02; Si(s) 2.91 -2.31 0.06; Si(s) -0.15 -0.48 0.06"}}, "notes": ["Whatever has over nine atoms other than H is in a wider cell than the rest. Each energy is taken against its own cell's clean slab."], "run_times": ["a search for a fragment's poses with the learned potential PET-MAD (163 atoms): 1,155 s on 16 vCPUs (AMD EPYC).", "a search for a step's saddles with the learned potential PET-MAD (163 atoms): 1,271 s on 16 vCPUs (AMD EPYC).", "rev-vdW-DF2 search for a saddle and its ends in our DFT code, with the learned potential PET-MAD choosing the steps, 2 runs (163 atoms): 733 to 1,564 s each on 16 vCPUs (AMD EPYC).", "rev-vdW-DF2 relaxation of a slab in our DFT code (144 atoms): 66 s on 16 vCPUs (AMD EPYC).", "rev-vdW-DF2 single point on a slab in our DFT code, with a search for lower electronic states, 3 runs (144 to 163 atoms): 41 to 764 s each on 16 vCPUs (AMD EPYC).", "r²SCAN+rVV10 single point on a slab in our DFT code, with a search for lower electronic states, 2 runs (144 to 163 atoms): 256 to 390 s each on 16 vCPUs (AMD EPYC).", "optB88-vdW single point on a slab in our DFT code, with a search for lower electronic states, 2 runs (144 to 163 atoms): 76 to 109 s each on 16 vCPUs (AMD EPYC).", "RPBE single point on a slab in our DFT code, with a search for lower electronic states, 2 runs (144 to 163 atoms): 65 to 77 s each on 16 vCPUs (AMD EPYC).", "searches for saddles and their ends with a learned potential, and not DFT (163 atoms): 21 s on one shared H100.", "rev-vdW-DF2 force constants of an adsorbate by finite differences in our DFT code, 4 runs (163 atoms): 692 to 1,198 s each on 16 vCPUs (AMD EPYC, Intel Xeon)."]}